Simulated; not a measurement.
{"formula": "Y2Ag3BiS6", "space_group": "C2/m", "property": "refractive index and optical absorption", "method": {"name": "r²SCAN with spin–orbit coupling, by independent particles, with the shift that would give HSE06's gap without the coupling, and without excitons, local fields or phonons", "program": "dft", "known_error": "In our tests it missed 15 measured gaps of compounds of Tl, Pb or Bi by 0.4 eV on average, mostly too low, and eight refractive indices were 4% too high."}, "notes": ["Each transition is smeared by 0.1 eV, which limits how well an onset is placed.", "The remaining notes are on the crystal's structure and ground state.", "r²SCAN puts Cu's and Ag's filled d levels too high, so such a compound's gap is typically 0.6 to 1.1 eV too narrow, and can close.", "With spin–orbit coupling a gap in r²SCAN is usually too narrow, so it needn't be nearer the real one than the gap without."], "caution": "Some of these results are doubtful; see the notes after them.", "values": {"refractive_index_at_long_wavelengths": 3.03, "electronic_permittivity": 9.15, "refractive_index_at_589_nm": 3.93, "refractive_index_at_589_nm_by_polarisation": {"at 8° from a": 3.57, "nearly perpendicular to the ab plane": 4.02, "along b": 4.18}, "birefringence_at_long_wavelengths": 0.185, "birefringence_at_589_nm": 0.611, "abbe_number": null, "onset_of_direct_absorption_at_1_per_μm_eV": 1.99, "onset_above_band_gap_eV": 0.42, "onset_of_direct_absorption_at_10_per_μm_eV": 2.19, "direct_absorption_at_589_nm_per_μm": 5.1, "efficiency_of_an_ideal_solar_cell_0.5_μm_thick_by_direct_absorption_percent": 17.1}, "structure": {"cell": {"a": 17.015, "b": 4.011, "c": 7.764, "beta": 100.13}, "sites": [["Ag", "2a", 0, 0, 0], ["Ag", "4i", 0.3302, 0, 0.6794], ["Y", "4i", 0.3328, 0, 0.1698], ["Bi", "2c", 0, 0, 0.5], ["S", "4i", 0.1672, 0, 0.5866], ["S", "4i", 0.1691, 0, 0.0744], ["S", "4i", 0.4981, 0, 0.2437]], "relaxed_in": "r²SCAN", "starting_structure": "a calculated one from the Alexandria database"}, "ground_state": {"method": "r²SCAN", "program": "dft", "energy_above_hull_meV_per_atom": 29, "magnetic_order": "none"}, "notes_on_the_results": {"notes": ["Every transition is moved up by 0.48 eV, which without the coupling would make the least direct gap 2.33 eV, as in HSE06. The coupling narrows r²SCAN's least direct gap by 0.35 eV, to 1.50 eV, which the shift makes 1.97 eV. It narrows r²SCAN's band gap by 0.34 eV, and the same change turns the 1.92 eV in HSE06 into 1.58 eV.", "The absorption at 589 nm is rough: near that height above the edge, a sum on this k-mesh without the coupling is up to 40% off the converged absorption. The absorption that is given below without the coupling is the converged one.", "The polarisations' onsets lie close together: their spread, from where one reaches 1 per μm to where all do, is 0.04 eV.", "Up to 9 eV, the mean ε₂, smoothed, has peaks of 8.9 at 2.6 eV and 10 at 4.0 eV.", "Light of 589 nm lies above the direct gap, so the index there is the real part of a complex one, which we haven't tested and which can change fast with the wavelength. The mean index rises by 0.1998 from 656 to 486 nm, for an Abbe number of 14.7, which doesn't count, since the crystal absorbs at or near those wavelengths.", "Sunlight (AM1.5G) offers 26.2 mA/cm² above the band gap of 1.58 eV, of which a film 500 nm thick on a mirror, with no reflection at its front, absorbs 14.7 by direct transitions. With only the radiative loss of a perfect absorber with that gap, a film's efficiency would be 17.1%. With so indirect a gap a real film also absorbs with a phonon's help, as silicon does, and could be far more efficient.", "Without the coupling, by the same functional and shift, absorption would reach 1 per μm at 2.63 eV, which is 0.71 eV above its band gap of 1.92 eV; the spread between polarisations would be 0.18 eV; the index at 589 nm would be 3.29; a film's efficiency would be 8.4%."]}, "run_times": {"this_property": ["r²SCAN single point (12 atoms, 36 k-points): 7 s on 4 vCPUs (AMD EPYC).", "HSE06 single point with band energies (12 atoms, 36 k-points, bands at 7 k-points): 35 s on 16 vCPUs (AMD EPYC).", "r²SCAN+SOC single point with band energies (12 atoms, 36 k-points, with a search for the band edges over many further k-points): 14 s on 16 vCPUs (AMD EPYC).", "r²SCAN+SOC single point with independent-particle optics (12 atoms, 48 k-points, 1,296-point k-mesh for the optics, 120 empty bands): 53 min on 16 vCPUs (AMD EPYC).", "r²SCAN single point with independent-particle optics (12 atoms, 48 k-points, 1,296-point k-mesh for the optics, 60 empty bands): 94 s on 16 vCPUs (AMD EPYC).", "r²SCAN single point with independent-particle optics (12 atoms, 80 k-points, 60 empty bands): 13 min on 4 vCPUs (AMD EPYC).", "Together these used 16 vCPU-hours."]}}